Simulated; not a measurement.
{"material": "amorphous B₄₂C₄₁Si₁₀H₇ at 2.721 g/cm³", "nominal_atomic_percent": {"B": 42.0, "C": 41.0, "H": 7.0, "Si": 10.0}, "how_its_cells_were_made": "Learned potentials (NEPs) cooled 6 melts of about 104 atoms (starting temperature 3600 to 4000 K) at 8.1 to 32 K/ps, at the stated density. Of several coolings of each, the amorphous one of lowest energy was annealed by the learned potential PET-MAD. The amorphous ones were 6 from the NEP fitted to PBEsol. VASP, in r²SCAN+rVV10 without spin, then relaxed each glass's atoms at 0 K. Springs hindered gas molecules from forming while it was hot. The density is an input. So fast a quench leaves far more dangling bonds than a real film has, and the composition may really crystallise or unmix.", "cell": "Number 2 of 6. One cell's values scatter about the glass's.", "atoms_in_the_cell": {"B": 43, "C": 42, "H": 7, "Si": 11}, "structure": {"method": "A learned potential's quench, last relaxed in r²SCAN+rVV10 by our DFT code.", "cubic_cell_side_angstrom": 9.222, "positions_angstrom": {"B": [[0.42, 6.08, 6.43], [5.9, 3.85, 2.88], [1.64, 6.24, 5.2], [5.97, 1.7, 2.05], [2.51, 7.04, 2.9], [5.36, 1.86, 8.99], [6.55, 6.97, 5.38], [0.09, 0.81, 2.3], [3.09, 9.12, 8.48], [4.21, 4.35, 8.35], [0.34, 1.15, 4.85], [1.62, 8.71, 4.28], [8.43, 7.97, 2.96], [4.11, 7.99, 4.94], [9.04, 6.43, 4.91], [1.62, 2.11, 3.99], [3.62, 4.07, 4.27], [8.79, 5.35, 0.58], [2.85, 6.46, 7.7], [7.15, 8.8, 3.69], [8.23, 4.12, 7.64], [3.28, 1.35, 0.83], [7.7, 0.42, 7.49], [6.46, 4.39, 8.58], [5.92, 0.36, 5.89], [1.28, 3.05, 1.71], [2.3, 4.58, 3.53], [3.58, 5.09, 5.73], [1.06, 5.5, 8.62], [6.15, 1.84, 4.44], [5.41, 5.54, 6.99], [2.61, 5.9, 0.34], [1.89, 8.34, 6.07], [7.92, 2.02, 6.56], [9.11, 5.33, 2.51], [8.46, 8.68, 5.88], [4.7, 5.84, 3.41], [3.85, 3.61, 1.27], [4.53, 8.51, 0.15], [3.86, 1.97, 2.9], [6.85, 4.14, 5.28], [1.14, 5.33, 1.32], [5.83, 2.79, 6.84]], "C": [[9.12, 6.61, 8.97], [2.56, 2.73, 0.88], [3.9, 4.99, 0.54], [1.24, 4.37, 2.53], [7.31, 3.41, 6.55], [7.44, 0.64, 5.92], [1.01, 0.7, 3.52], [5.42, 8.07, 5.8], [8.08, 7.17, 5.94], [1.3, 7.17, 3.92], [0.4, 2.69, 4.81], [6.02, 5.43, 5.51], [9.07, 6.64, 3.41], [6.84, 3.24, 3.98], [5.22, 1.75, 5.84], [4.25, 0.8, 8.92], [2.02, 6.77, 1.46], [0.4, 4.75, 7.32], [3.46, 0.66, 2.19], [3.68, 7.74, 8.3], [3.09, 2.56, 4.05], [6.56, 1.45, 0.7], [0.63, 0.03, 5.93], [4.72, 5.16, 4.77], [6.12, 0.67, 3.32], [2.26, 2.27, 6.89], [1.62, 0.04, 8.92], [5.5, 7.9, 1.18], [5.92, 5.35, 2.49], [4.92, 2.89, 2.19], [8.68, 8.74, 1.65], [2.99, 8.98, 5.21], [8.59, 1.59, 7.93], [9.14, 2.28, 1.8], [2.23, 4.77, 5.06], [6.99, 8.54, 8.19], [6.27, 5.99, 8.21], [5.33, 3.26, 8.24], [3.95, 7.24, 3.56], [3.87, 5.28, 7.18], [7.85, 4.2, 9.19], [1.77, 6.93, 6.63]], "H": [[2.21, 3.14, 9.15], [6.65, 7.55, 4.07], [6.73, 5.93, 2.95], [2.9, 2.61, 7.7], [2.51, 0.33, 2.57], [1.45, 0.9, 0.36], [8.04, 4.76, 2.34]], "Si": [[3.41, 1.52, 5.61], [7.83, 6.97, 7.81], [7.04, 8.9, 0.74], [0.78, 7.9, 0.64], [5.41, 6.06, 0.9], [8.63, 3.29, 3.33], [1.27, 3.64, 6.13], [4.73, 8.67, 2.65], [5.4, 7.75, 7.57], [1.03, 1.0, 7.47], [8.08, 2.41, 0.34]]}}, "density": {"method": "It's an input.", "g_per_cm3": 2.72}, "pressure": {"method": "The static pressure at that density, in r²SCAN+rVV10 by our DFT code.", "known_error": "It was within 1.5 GPa of VASP's in 19 films. It depends on the quench, and isn't a prediction of a deposited film's stress.", "caution": "Some of these results are doubtful; see the notes after them.", "gpa": 12.6, "notes_on_the_results": {"caution": ["At this density the quenched network is strongly compressed, so the values below aren't those of a film that is free of stress."]}}, "thermal_conductivity": {"method": "Calculated by the harmonic theory of Allen and Feldman, in r²SCAN+rVV10 without spin, by our plane-wave PAW DFT code. That relaxed the cell's atoms again at its volume, to 0.003 eV/Å, and found its force constants by perturbation theory, at 500 eV and the k-point (¼, ¼, ¼). They were interpolated to 4×4×4 wavevectors, with the long-ranged forces of the Born charges. A mode's diffusivity sums its couplings to the others by the heat flux, and we gave that sum's delta function a Gaussian's standard deviation of 2.3 meV, which is four spacings of the lower half of the modes. The modes have Bose–Einstein statistics, and the structure is frozen at every temperature. Anharmonicity, the long free paths of sound waves, any electrons' heat and a film's interfaces are left out.", "known_error": "It failed its check, and can read far too low. For 17 films of silicon nitride, silicon and carbon at room temperature, it gave a median 0.7 of the measured value, and 0.4 to 1.0 for eight in ten. It told them apart no better than one constant does. Hydrogenated silicon came out at a third of the measured value, and a bulk diamond-like carbon at under a tenth. Three carbon films read 0.8 to 1.5 at room temperature, and 0.4 to 0.9 at 100 K.", "cautions": ["Some of these results are doubtful; see the notes after them."], "at_300_k_w_per_m_k": 1.59, "along_x_y_and_z_at_300_k_w_per_m_k": [1.56, 1.84, 1.37], "by_temperature_w_per_m_k": {"100 K": 0.458, "150 K": 0.815, "200 K": 1.13, "250 K": 1.39, "300 K": 1.59, "400 K": 1.88, "500 K": 2.05, "600 K": 2.17}, "notes_on_the_results": {"cautions": ["In this cell, halving or doubling the Gaussian changes the value at 100 K by 25%."]}}, "dielectric_response": {"method": "Perturbation theory in r²SCAN+rVV10 by our DFT code, on a shifted 2×2×2 mesh, with the ions' part from the harmonic modes at Γ. One soft mode can dominate that part in a cell.", "known_error": "These weren't checked against measurements, and defect levels in a quenched cell's gap can inflate them. In 16 cells the electronic constant was a median 7% above that of a method in VASP, and the static one 11%.", "electronic_dielectric_constant": 8.71, "static_dielectric_constant": 13.1, "mean_born_charges_e": {"B": 1.43, "C": -2.23, "H": -0.07, "Si": 2.99}}, "run_times": ["r²SCAN+rVV10 relaxation, perturbation theory with a field and Allen–Feldman sums in our DFT code (103 atoms): 363 s on 16 vCPUs (AMD EPYC)."]}